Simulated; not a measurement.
{"material": "Sc on GaN(10-10)", "family": "contacts to nitride semiconductors", "design": {"semiconductor": "GaN", "face": "(10-10)", "contact": "Sc"}, "name": "Sc on GaN(10-10)", "semiconductor": "GaN", "semiconductor_face": "(10-10)", "contact": "Sc", "contact_structure": "hcp", "contact_space_group": "P6_3/mmc", "spin": "none, so any magnetic order is left out", "terminating_element": null, "segregated_element": null, "method": "Periodic cells of alternating semiconductor and contact, each with two interfaces and its own orientation of the contact, which takes the strain. The learned potential PET-MAD chose each cell's endings and arrangement. Our DFT code then relaxed all but the semiconductor's middle in r²SCAN (PAW, 480 eV). A barrier joins r²SCAN's Fermi level to the bulk's HSE06 band edges through the electrostatic potential in that middle, with spin–orbit coupling in the valence edge. It and the interface energy are means of the cell's two interfaces. The interface energy is against the bulk semiconductor and the strained contact, whose strain energy is the learned potential's, at the chemical potentials given, which are in the middle of any range that is left free, and against the pure element for any added atoms. That with no reservoir has each cell at the potentials that favour it least, of those that the two crystals allow. A relaxation has settled once its forces are under 0.12 eV/Å and the next step promises under 0.03 eV, or once they are under 0.35 eV/Å and two steps have gained under 0.03 eV.", "check_against_measurements": {"summary": "This method failed its comparison with measurements on such contacts. Against published electron barriers of 13 contacts on GaN and AlN, it was 1.16 eV off (root mean square), though studies of n-type and p-type layers differ by more than that among themselves. Within one study, the difference between two contacts was 1.00 eV off, which is worse than the 0.42 eV of predicting none. AlGaN₂, BN, most compounds and interface energies are unchecked. That comparison came before the search was made to favour stoichiometric faces, and a rerun of most of its cases was still worse than predicting none. The calculated gaps of GaN and AlN are 3.15 and 5.61 eV, against a measured 3.43 (Liu et al., MRS Proceedings) and 6.02 (Physical Review B 82, 075208, 2010). So these values are this method's, and aren't known to be a real contact's.", "properties": {}}, "notes": ["every interface is clean and at 0 K; the search lets the outer 3 to 4 Å of each crystal mix, which for a reactive metal can take up most or all of the contact, as that may be only 11 Å thick", "the search is short and can miss the lowest arrangement, and the barriers have no image lowering or band bending", "the k-mesh is shifted to leave out the zone's centre, so states at a band's very edge aren't sampled; a negative barrier means that the Fermi level lies in the band, and its size is rough", "VASP supplied the band edges' small steps from the k-mesh to the true extrema, and the spin–orbit shift", "in choosing the cells, any more or less N than a stoichiometric face has was priced at whichever end of the semiconductor's range of chemical potentials favours it least"], "caution": "Some of these results are doubtful; see the notes after them.", "electron_barrier_eV": 0.64, "hole_barrier_eV": 2.51, "hse06_band_gap_eV": 3.15, "interface_energy_J_per_m2": -4.61, "interface_energy_with_no_reservoir_J_per_m2": -3.66, "values_are": "means over the cells", "cells_without_a_result": 0, "barrier_standard_error_eV": 0.33, "barrier_standard_error_is": "from the difference between a cell's two interfaces", "chemical_potentials_against_the_elements_eV": {"Ga": -0.65, "N": -0.65, "Sc": 0.0}, "cells": [{"contact_face": "(10-10)", "contact_strains_percent": [0.1, -4.2], "area_angstrom2": 33.1, "formula": "Ga27N33Sc20", "electron_barrier_eV": 0.64, "hole_barrier_eV": 2.51, "interface_energy_J_per_m2": -4.61, "rough_electron_barriers_at_the_semiconductors_upper_and_lower_faces_from_the_field_in_its_middle_eV": [0.97, 0.32], "k_mesh": [6, 6, 1], "largest_force_eV_per_angstrom": 0.074, "relaxation_settled": true, "thickest_mixed_layer_angstrom": 4.0, "contact_atoms": 20, "contact_atoms_over_3.6_angstrom_from_the_semiconductors": 5, "structure_from_the_learned_potential": {"lattice_angstrom": [[3.188, 5.194, 0.0], [-3.188, 5.194, 0.0], [-0.575, -2.712, 33.664]], "species": ["Sc", "Sc", "N", "Sc", "Sc", "Sc", "N", "N", "Sc", "N", "Ga", "Ga", "N", "N", "Ga", "N", "Ga", "N", "N", "Ga", "Ga", "Ga", "N", "Ga", "N", "Ga", "N", "Ga", "N", "Ga", "N", "Ga", "N", "Ga", "N", "Ga", "N", "Ga", "N", "Ga", "N", "Ga", "N", "Ga", "N", "Ga", "N", "Ga", "N", "Ga", "N", "Ga", "N", "Ga", "Ga", "N", "N", "N", "Ga", "N", "Ga", "Sc", "Ga", "Sc", "N", "N", "Sc", "N", "Sc", "Sc", "Sc", "N", "Sc", "Sc", "Sc", "Sc", "Sc", "Sc", "Sc", "Sc"], "cartesian_positions_angstrom": [[-1.751, 5.509, -13.603], [1.472, 5.489, -13.556], [-0.085, 0.258, -12.074], [-0.051, 8.333, -11.99], [-0.057, 2.596, -11.964], [-1.615, 5.335, -10.394], [-1.599, 3.089, -10.382], [1.574, 3.069, -10.378], [1.63, 5.303, -10.328], [-0.011, 5.83, -9.187], [0.003, 7.744, -9.193], [-0.002, 2.595, -9.161], [0.014, 0.663, -9.136], [-0.002, 8.429, -7.405], [-0.003, 5.211, -7.35], [-0.002, 3.252, -7.383], [0.004, 10.393, -7.331], [1.592, 5.83, -6.43], [-1.592, 5.832, -6.424], [-1.593, 7.783, -6.434], [1.592, 7.781, -6.435], [1.593, 5.197, -4.584], [1.594, 3.24, -4.619], [-1.593, 5.196, -4.582], [-1.596, 3.239, -4.619], [0.0, 2.599, -3.682], [0.0, 0.642, -3.682], [0.0, 7.792, -3.682], [0.0, 5.836, -3.682], [0.0, 0.002, -1.841], [0.0, 8.433, -1.841], [0.0, 5.196, -1.841], [0.0, 3.239, -1.841], [1.594, 2.599, -0.92], [-1.594, 5.836, -0.92], [-1.594, 2.599, -0.92], [1.594, 5.836, -0.92], [-1.594, 5.196, 0.92], [-1.594, 3.239, 0.92], [1.594, 5.196, 0.92], [1.594, 3.239, 0.92], [0.0, 7.792, 1.841], [0.0, 5.836, 1.841], [0.0, 2.599, 1.841], [0.0, 0.642, 1.841], [0.0, 5.196, 3.682], [0.0, 3.239, 3.682], [0.0, 0.002, 3.682], [0.0, 8.433, 3.682], [-1.595, 2.592, 4.573], [1.599, 5.831, 4.601], [1.592, 2.597, 4.587], [-1.595, 5.838, 4.61], [1.592, 5.224, 6.436], [-1.574, 5.202, 6.446], [-1.587, 3.246, 6.418], [1.574, 3.264, 6.458], [0.02, 5.909, 7.325], [-0.002, 7.854, 7.313], [0.021, 0.595, 7.398], [0.003, 2.563, 7.361], [-0.262, 5.942, 9.374], [-1.145, 3.335, 9.434], [2.993, 5.256, 9.459], [-0.065, 8.18, 9.458], [1.208, 5.325, 10.785], [1.147, 2.97, 10.779], [-1.989, 5.998, 10.921], [0.901, 7.684, 11.593], [-0.5, 5.175, 12.259], [2.702, 5.511, 12.44], [0.863, 6.557, 13.392], [-0.86, 2.717, 14.341], [-0.787, 7.827, 14.154], [-2.378, 5.284, 15.528], [0.835, 5.416, 15.232], [0.777, 7.922, 17.133], [0.836, 2.791, 17.05], [2.436, 5.472, 18.451], [-0.757, 5.286, 18.379]]}, "structure_relaxed_in_r2scan": {"lattice_angstrom": [[3.188, 5.194, 0.0], [-3.188, 5.194, 0.0], [-0.594, -2.796, 33.7]], "species": ["Sc", "Sc", "N", "Sc", "Sc", "Sc", "N", "N", "Sc", "N", "Ga", "Ga", "N", "N", "Ga", "N", "Ga", "N", "N", "Ga", "Ga", "Ga", "N", "Ga", "N", "Ga", "N", "Ga", "N", "Ga", "N", "Ga", "N", "Ga", "N", "Ga", "N", "Ga", "N", "Ga", "N", "Ga", "N", "Ga", "N", "Ga", "N", "Ga", "N", "Ga", "N", "Ga", "N", "Ga", "Ga", "N", "N", "N", "Ga", "N", "Ga", "Sc", "Ga", "Sc", "N", "N", "Sc", "N", "Sc", "Sc", "Sc", "N", "Sc", "Sc", "Sc", "Sc", "Sc", "Sc", "Sc", "Sc"], "cartesian_positions_angstrom": [[-1.6, 5.528, -13.524], [1.615, 5.493, -13.602], [-0.011, 0.239, -12.049], [-0.001, 8.344, -11.991], [-0.002, 2.582, -11.957], [-1.617, 5.324, -10.383], [-1.594, 3.074, -10.354], [1.588, 3.088, -10.355], [1.614, 5.334, -10.388], [-0.005, 5.828, -9.172], [-0.005, 7.745, -9.203], [-0.001, 2.595, -9.166], [-0.001, 0.656, -9.136], [-0.003, 8.433, -7.391], [-0.002, 5.214, -7.363], [-0.002, 3.253, -7.368], [-0.002, 10.396, -7.349], [1.591, 5.836, -6.423], [-1.595, 5.836, -6.422], [-1.594, 7.786, -6.443], [1.589, 7.786, -6.444], [1.593, 5.197, -4.594], [1.595, 3.24, -4.609], [-1.594, 5.197, -4.593], [-1.595, 3.239, -4.609], [0.0, 2.599, -3.682], [0.0, 0.642, -3.682], [0.0, 7.792, -3.682], [0.0, 5.836, -3.682], [0.0, 0.002, -1.841], [0.0, 8.433, -1.841], [0.0, 5.196, -1.841], [0.0, 3.239, -1.841], [1.594, 2.599, -0.92], [-1.594, 5.836, -0.92], [-1.594, 2.599, -0.92], [1.594, 5.836, -0.92], [-1.594, 5.196, 0.92], [-1.594, 3.239, 0.92], [1.594, 5.196, 0.92], [1.594, 3.239, 0.92], [0.0, 7.792, 1.841], [0.0, 5.836, 1.841], [0.0, 2.599, 1.841], [0.0, 0.642, 1.841], [0.0, 5.196, 3.682], [0.0, 3.239, 3.682], [0.0, 0.002, 3.682], [0.0, 8.433, 3.682], [-1.596, 2.593, 4.584], [1.598, 5.836, 4.584], [1.591, 2.599, 4.606], [-1.596, 5.842, 4.593], [1.585, 5.232, 6.441], [-1.577, 5.205, 6.454], [-1.596, 3.255, 6.401], [1.562, 3.273, 6.452], [0.011, 5.936, 7.293], [-0.009, 7.874, 7.323], [0.009, 0.606, 7.374], [-0.012, 2.575, 7.381], [-0.184, 5.924, 9.367], [-1.097, 3.363, 9.432], [3.099, 5.268, 9.461], [-0.029, 8.176, 9.418], [1.28, 5.315, 10.774], [1.23, 2.975, 10.761], [-1.922, 6.051, 10.978], [0.986, 7.628, 11.545], [-0.469, 5.134, 12.253], [2.751, 5.472, 12.458], [0.909, 6.537, 13.361], [-0.848, 2.71, 14.348], [-0.769, 7.799, 14.076], [-2.374, 5.163, 15.565], [0.856, 5.424, 15.244], [0.809, 7.833, 17.204], [0.88, 2.774, 16.979], [2.512, 5.403, 18.512], [-0.7, 5.225, 18.4]]}}], "notes_on_the_results": {"notes": ["in cell 1 one or more of the contact's atoms have at least four N neighbours, as in their nitride, which the mixed layer's thickness can miss; the barrier is that of this reacted interface", "in cell 1 the two interfaces together hold much more N than the semiconductor's formula gives, as the search could add and remove atoms; a real contact with less N to draw on could have another barrier", "in its cell the two crystals have mixed, so the interface isn't abrupt: the barrier there is that of the mixed layer found, and not of the contact's own crystal and face, and the interface energy includes the heat of that reaction, as far as this thin cell and short search let it go", "the search could add or remove atoms at the chemical potentials given, as if from a reservoir, and the interface energy includes what that gained; had the two crystals been their only source, with pure elements left over, the same cells would give −3.66 J/m², or less if those elements reacted in turn"]}, "run_times": ["structure search with the learned potential PET-MAD (80 atoms): 258 s on 16 vCPUs (Intel Xeon).", "r²SCAN relaxation in our DFT code (80 atoms): 627 s on 16 vCPUs (Intel Xeon).", "r²SCAN single point in our DFT code (80 atoms): 266 s on 16 vCPUs (AMD EPYC)."]}